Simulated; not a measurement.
{"formula": "Y3HfRh4", "space_group": "P4/mmm", "property": "relaxed structure and formation energy", "method": {"name": "r²SCAN", "program": "dft", "known_error": "On alloys and other crystals with few anions or none in our tests, it missed measured formation enthalpies by 0.05 eV per atom and volumes by 1.5% on average. Its competing phases and elements may have used any of our builds. Put on one zero, their energies agreed within 0.13 meV per atom in nine of ten, but about one magnetic run in fifty ended in another state."}, "notes": ["A learned potential took the relaxation's first steps, and DFT finished it. No distortion of lower symmetry was looked for, except any that an order of spins or orbitals brings, so the crystal may be unstable against one.", "The values with spin–orbit coupling rest on a further run, with no atom moved. All the others leave it out.", "The hull is built from a list of measured and predicted phases of these elements, in the same method. Most of those were relaxed by a learned potential and then loosely by DFT, which in a few left the potential's cell as it was.", "In our tests the cohesive energies of 22 transition metals missed by 0.4 eV per atom on average, and a compound carries its elements' errors in proportion.", "The states at the Fermi level are averaged over about 0.1 eV.", "A label such as Y1 counts that element's sites, in the structure's order.", "The formation energy is relative to hcp Y (ferromagnetic in r²SCAN, unlike the real metal; the moments lower that metal by about 40 meV per Y atom), hcp Hf and fcc Rh.", "Our list of phases has no other structure of this formula, so none was compared."], "values": {"formation_energy_eV_per_atom": -0.886, "energy_above_hull_meV_per_atom": 6, "cohesive_energy_eV_per_atom": 5.95, "band_gap_eV": 0.0, "states_at_fermi_level_per_eV_per_atom": 0.51, "unenhanced_sommerfeld_coefficient_mJ_per_K2_per_mol_of_atoms": 1.2, "density_g_per_cm3": 9.23, "volume_Å3_per_atom": 19.27, "magnetic_order": "none", "formation_energy_with_spin_orbit_eV_per_atom": -0.886, "band_gap_with_spin_orbit_eV": 0.0, "states_at_fermi_level_with_spin_orbit_per_eV_per_atom": 0.51, "dimensions_of_bonding": 3, "is_polar": false, "nearest_neighbours_Å": {"Hf–Rh": 2.8, "Y–Rh": 2.92}, "neighbours": {"Y1": "8 Rh at 2.95 Å and 6 Y (4 at 3.34 and 2 at 3.50 Å)", "Y2": "8 Rh (4 at 2.92 and 4 at 3.04 Å), 5 Y (4 at 3.34 and 1 at 3.50 Å) and 1 Hf at 3.41 Å", "Hf": "8 Rh at 2.80 Å, 4 Hf at 3.34 Å and 2 Y at 3.41 Å", "Rh1": "8 Y (4 at 2.92 and 4 at 2.95 Å) and 4 Rh at 3.34 Å", "Rh2": "4 Hf at 2.80 Å, 5 Rh (1 at 3.00 and 4 at 3.34 Å) and 4 Y at 3.04 Å"}, "lowest_mixture_of_other_formulas": [{"formula": "YRh", "space_group": "Pm-3m", "share_of_atoms": 0.75, "formation_energy_eV_per_atom": -0.874, "structure_is_from": "the Materials Project"}, {"formula": "HfRh", "space_group": "Cmcm", "share_of_atoms": 0.25, "formation_energy_eV_per_atom": -0.946, "structure_is_by_analogy": true}], "energy_above_that_mixture_meV_per_atom": 6}, "structure": {"cell": {"a": 3.339, "c": 13.823}, "sites": [["Y", "1a", 0, 0, 0], ["Y", "2g", 0, 0, 0.2532], ["Hf", "1b", 0, 0, 0.5], ["Rh", "2h", 0.5, 0.5, 0.1285], ["Rh", "2h", 0.5, 0.5, 0.3915]], "relaxed_in": "r²SCAN", "before_relaxation": {"source": "a calculated one from the Alexandria database", "space_group": "P4/mmm", "cell": {"a": 3.346, "c": 14.006}, "sites": [["Y", "1a", 0, 0, 0], ["Y", "2g", 0, 0, 0.2545], ["Hf", "1b", 0, 0, 0.5], ["Rh", "2h", 0.5, 0.5, 0.1287], ["Rh", "2h", 0.5, 0.5, 0.3917]]}}, "notes_on_the_results": {"notes": ["The relaxed crystal is itself among the listed phases, one from Alexandria.", "No lower state came from starting with parallel spins."]}, "run_times": {"relaxation_and_ground_state": ["The learned potential PET-MAD, first guess at the structure, which DFT may not use (8 atoms): 11 s on 4 vCPUs (Intel Xeon).", "r²SCAN single point, 5 runs (8 atoms): from 8 s (256 k-points, light settings) to 18 s (256 k-points, spin-polarised, light settings) on 4 vCPUs (AMD EPYC), summing to 71 s.", "r²SCAN relaxation (8 atoms, 256 k-points, 6 steps): 22 s on 4 vCPUs (AMD EPYC).", "r²SCAN relaxation (8 atoms, 576 k-points, 5 steps): 12 s on 16 vCPUs (AMD EPYC).", "r²SCAN single point with band energies (8 atoms, 288 k-points, bands at 162 k-points): 10 s on 16 vCPUs (AMD EPYC).", "r²SCAN single point with density of states (8 atoms, 144 k-points, 1,152-point k-mesh for the density of states): 19 s on 4 vCPUs (AMD EPYC).", "r²SCAN+SOC single point with density of states (8 atoms, 144 k-points, 1,152-point k-mesh for the density of states): 19 s on 16 vCPUs (AMD EPYC).", "Together these used 19 vCPU-minutes."]}}